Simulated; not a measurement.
{"formula": "CaSiO3", "space_group": "P-1", "property": "phonon spectrum", "method": {"name": "harmonic phonons by finite displacements in r²SCAN", "program": "The DFT code for the forces and phonopy 4.13 for the interpolation, with our own scripts for the force constants and sums", "known_error": "In our tests of r²SCAN on insulators without moments, the highest optical frequency at Γ, without any longitudinal shift, was typically 1.3% from the measured one (91 crystals) and the entropy at 298 K 1.2% (62), with nine in ten within about 6 and 4%, but one soft polar mode was 30% too low."}, "notes": ["The force constants are from frozen waves at 8 distinct wavevectors, on a superlattice that is at least 13 Å across.", "The LO–TO splitting is from Born charges and ε∞ found by perturbation theory with r²SCAN.", "The optical frequencies at Γ are without the shift of the longitudinal modes.", "The sums over the modes are given whether or not the crystal survives to each temperature, and leave out anharmonicity and thermal expansion.", "An instability between the calculated wavevectors could be missed, as could a weak one to a uniform strain.", "The Debye temperature is that of a Debye spectrum with the same mean frequency, and can lie far from the usual one, which rests on the sound waves.", "The dispersion's lines are in the reciprocal axes of the conventional cell, and run from Γ up to the wave that doubles the primitive cell. A point with * is interpolated, which is least sure for the lowest branches, and can make a real mode imaginary. At ζ = 0 the longitudinal modes have their shift for that direction.", "Wavevectors q are in the reciprocal axes of the conventional cell.", "The remaining notes are on the crystal's structure and ground state.", "A real form can lie above another if it is made at high pressure or temperature. DFT can also misrank two forms, as r²SCAN puts rutile above anatase, and hcp Co above bcc.", "The gap in r²SCAN is typically 20 to 30% too narrow, by our tests."], "values": {"has_imaginary_modes": false, "highest_frequency_cm-1": 1104, "optical_frequencies_at_gamma_cm-1": [80, 91, 101, 111, 130, 135, 147, 148, 150, 154, 161, 168, 177, 179, 186, 191, 195, 199, 201, 209, 211, 217, 218, 232, 246, 249, 252, 253, 266, 273, 275, 292, 293, 297, 300, 304, 306, 315, 327, 349, 349, 357, 367, 383, 386, 396, 401, 417, 437, 444, 458, 462, 466, 475, 476, 488, 494, 496, 503, 508, 511, 576, 585, 657, 663, 696, 740, 746, 747, 867, 868, 921, 924, 932, 935, 947, 947, 954, 959, 969, 979, 994, 995, 1017, 1037, 1039, 1055], "highest_longitudinal_frequency_at_gamma_cm-1": 1103, "frequencies_at_zone_boundary_cm-1": {"q = (0, 0, 1/2)": [35, 58, 72, 79, 105, 105, 122, 130, 135, 140, 154, 156, 161, 167, 168, 172, 182, 186, 191, 191, 194, 200, 207, 210, 212, 227, 232, 238, 248, 253, 256, 267, 272, 283, 291, 292, 300, 300, 305, 315, 317, 324, 347, 352, 357, 380, 380, 386, 389, 405, 422, 442, 449, 460, 463, 472, 474, 486, 495, 495, 500, 506, 514, 516, 582, 582, 658, 662, 700, 742, 755, 760, 866, 868, 922, 926, 934, 935, 942, 947, 957, 966, 985, 991, 993, 1005, 1040, 1040, 1055, 1058], "q = (1/2, 0, 0)": [62, 73, 90, 104, 116, 119, 133, 135, 147, 148, 149, 163, 166, 166, 180, 181, 185, 194, 196, 200, 205, 206, 209, 218, 220, 221, 227, 228, 246, 252, 255, 260, 265, 283, 288, 300, 301, 302, 309, 314, 324, 328, 342, 349, 364, 365, 369, 381, 383, 396, 413, 424, 442, 451, 464, 472, 477, 482, 493, 500, 500, 509, 518, 533, 575, 579, 658, 663, 717, 742, 744, 750, 867, 867, 919, 920, 929, 933, 944, 951, 957, 961, 989, 993, 1007, 1013, 1018, 1031, 1058, 1071], "q = (0, 1/2, 0)": [69, 97, 106, 107, 110, 126, 128, 133, 140, 144, 151, 158, 162, 170, 170, 177, 177, 181, 189, 200, 203, 204, 214, 215, 219, 228, 231, 241, 242, 255, 255, 270, 275, 280, 292, 293, 295, 301, 307, 312, 320, 325, 344, 355, 356, 361, 371, 384, 386, 391, 416, 427, 442, 449, 463, 470, 483, 484, 491, 500, 502, 507, 524, 530, 577, 578, 662, 662, 719, 729, 748, 753, 867, 868, 920, 928, 929, 930, 943, 945, 954, 956, 989, 992, 998, 1008, 1018, 1049, 1056, 1079], "q = (1/2, 1/2, 1/2)": [70, 89, 94, 110, 113, 125, 138, 143, 144, 156, 161, 166, 168, 170, 173, 177, 179, 183, 183, 194, 200, 202, 222, 223, 228, 232, 236, 241, 241, 249, 259, 266, 268, 274, 280, 285, 299, 303, 306, 313, 313, 323, 349, 354, 359, 369, 377, 385, 387, 400, 407, 416, 446, 452, 460, 469, 482, 485, 491, 495, 498, 508, 510, 514, 581, 588, 660, 664, 702, 742, 753, 758, 866, 868, 915, 918, 928, 929, 938, 953, 956, 958, 987, 988, 997, 999, 1021, 1045, 1058, 1091], "q = (1/2, 1/2, 0)": [71, 84, 91, 106, 122, 123, 136, 140, 149, 151, 153, 163, 164, 169, 173, 175, 182, 182, 191, 191, 194, 212, 214, 221, 223, 225, 228, 247, 247, 257, 262, 272, 272, 276, 282, 291, 292, 294, 304, 310, 322, 326, 352, 353, 356, 366, 378, 390, 392, 400, 407, 416, 447, 459, 462, 466, 475, 477, 487, 499, 501, 507, 507, 510, 580, 590, 662, 669, 700, 743, 745, 758, 866, 868, 916, 918, 929, 930, 944, 948, 952, 960, 984, 988, 992, 1002, 1023, 1041, 1047, 1104], "q = (0, 1/2, 1/2)": [72, 85, 87, 101, 110, 125, 132, 132, 139, 142, 156, 161, 163, 170, 172, 181, 187, 189, 193, 199, 207, 215, 215, 220, 224, 226, 236, 243, 245, 248, 256, 258, 267, 269, 284, 291, 292, 304, 309, 310, 321, 325, 344, 350, 355, 367, 382, 387, 395, 400, 408, 414, 445, 447, 465, 467, 475, 476, 493, 496, 504, 510, 528, 528, 577, 579, 660, 663, 729, 738, 742, 750, 867, 867, 922, 929, 929, 930, 935, 940, 956, 959, 988, 994, 1003, 1013, 1015, 1051, 1063, 1067], "q = (1/2, 0, 1/2)": [85, 93, 99, 110, 121, 122, 134, 136, 143, 143, 152, 162, 164, 168, 169, 174, 182, 191, 195, 204, 204, 210, 210, 211, 223, 230, 238, 245, 246, 252, 253, 260, 260, 269, 287, 293, 300, 301, 305, 309, 324, 324, 341, 353, 357, 375, 379, 382, 385, 393, 410, 423, 446, 446, 460, 472, 474, 479, 497, 500, 502, 509, 520, 534, 578, 579, 659, 663, 723, 737, 742, 754, 867, 867, 921, 922, 929, 930, 935, 944, 963, 968, 986, 993, 1007, 1013, 1027, 1037, 1055, 1062]}, "dispersion_cm-1": {"(ζ, 0, 0)": {"ζ = 0": [0, 0, 0, 80, 91, 101, 111, 130, 135, 147, 149, 150, 155, 161, 168, 179, 183, 185, 191, 198, 201, 204, 211, 217, 217, 232, 242, 249, 249, 252, 254, 266, 273, 275, 293, 297, 299, 302, 304, 315, 322, 327, 349, 357, 366, 368, 383, 387, 396, 405, 419, 437, 444, 462, 464, 466, 476, 478, 493, 494, 502, 508, 511, 520, 576, 585, 657, 664, 713, 746, 746, 747, 867, 868, 921, 924, 934, 935, 947, 954, 959, 965, 977, 979, 994, 1012, 1020, 1037, 1055, 1079], "ζ = 1/4*": [41, 49, 84, 98, 103, 111, 120, 127, 134, 142, 152, 154, 162, 170, 177, 180, 182, 186, 190, 199, 201, 202, 210, 214, 223, 225, 236, 237, 250, 254, 259, 260, 276, 279, 289, 297, 300, 303, 304, 316, 323, 328, 347, 353, 362, 367, 382, 384, 385, 399, 416, 430, 443, 456, 463, 470, 477, 480, 494, 498, 499, 509, 516, 526, 575, 582, 658, 663, 714, 744, 746, 748, 867, 868, 920, 922, 930, 935, 944, 952, 959, 963, 982, 985, 1003, 1011, 1018, 1035, 1056, 1076], "ζ = 1/2": [62, 73, 90, 104, 116, 119, 133, 135, 147, 148, 149, 163, 166, 166, 180, 181, 185, 194, 196, 200, 205, 206, 209, 218, 220, 221, 227, 228, 246, 252, 255, 260, 265, 283, 288, 300, 301, 302, 309, 314, 324, 328, 342, 349, 364, 365, 369, 381, 383, 396, 413, 424, 442, 451, 464, 472, 477, 482, 493, 500, 500, 509, 518, 533, 575, 579, 658, 663, 717, 742, 744, 750, 867, 867, 919, 920, 929, 933, 944, 951, 957, 961, 989, 993, 1007, 1013, 1018, 1031, 1058, 1071]}, "(0, ζ, 0)": {"ζ = 0": [0, 0, 0, 80, 91, 101, 111, 130, 135, 147, 148, 150, 155, 161, 170, 179, 181, 185, 195, 198, 200, 201, 211, 217, 217, 232, 235, 247, 249, 252, 256, 266, 273, 277, 293, 293, 297, 304, 304, 313, 327, 338, 349, 357, 363, 369, 383, 388, 396, 401, 418, 437, 444, 462, 464, 466, 476, 477, 492, 494, 503, 508, 511, 520, 576, 585, 657, 667, 710, 744, 746, 747, 867, 868, 921, 924, 933, 935, 947, 948, 954, 962, 979, 988, 994, 1011, 1025, 1037, 1055, 1083], "ζ = 1/4*": [51, 56, 85, 102, 103, 115, 126, 127, 136, 143, 146, 154, 159, 167, 170, 174, 177, 185, 190, 193, 202, 203, 208, 215, 220, 229, 233, 247, 250, 256, 258, 265, 274, 276, 289, 297, 300, 301, 308, 311, 324, 333, 348, 353, 361, 366, 377, 387, 388, 395, 417, 433, 442, 455, 463, 469, 479, 484, 491, 497, 501, 509, 518, 524, 576, 582, 659, 665, 713, 736, 747, 751, 867, 868, 920, 925, 932, 936, 943, 947, 954, 958, 984, 989, 997, 1010, 1021, 1043, 1055, 1081], "ζ = 1/2": [69, 97, 106, 107, 110, 126, 128, 133, 140, 144, 151, 158, 162, 170, 170, 177, 177, 181, 189, 200, 203, 204, 214, 215, 219, 228, 231, 241, 242, 255, 255, 270, 275, 280, 292, 293, 295, 301, 307, 312, 320, 325, 344, 355, 356, 361, 371, 384, 386, 391, 416, 427, 442, 449, 463, 470, 483, 484, 491, 500, 502, 507, 524, 530, 577, 578, 662, 662, 719, 729, 748, 753, 867, 868, 920, 928, 929, 930, 943, 945, 954, 956, 989, 992, 998, 1008, 1018, 1049, 1056, 1079]}, "(0, 0, ζ)": {"ζ = 0": [0, 0, 0, 80, 93, 101, 111, 130, 135, 147, 150, 150, 156, 161, 168, 179, 180, 185, 191, 195, 201, 208, 211, 211, 217, 219, 232, 248, 249, 252, 262, 266, 273, 279, 293, 295, 297, 302, 304, 311, 327, 332, 349, 349, 357, 369, 383, 386, 396, 406, 431, 437, 444, 459, 466, 473, 476, 479, 493, 494, 502, 508, 511, 518, 577, 585, 657, 663, 697, 746, 747, 765, 867, 868, 921, 925, 933, 935, 947, 948, 954, 969, 979, 994, 994, 1003, 1037, 1039, 1055, 1061], "ζ = 1/4*": [24, 34, 70, 78, 90, 106, 111, 130, 132, 145, 148, 151, 162, 165, 168, 174, 182, 189, 192, 194, 202, 204, 206, 210, 215, 221, 230, 241, 250, 252, 262, 268, 272, 279, 291, 294, 298, 302, 305, 315, 321, 326, 347, 351, 357, 375, 382, 386, 392, 405, 425, 444, 446, 459, 467, 468, 474, 484, 492, 498, 500, 507, 512, 518, 579, 584, 657, 663, 699, 744, 750, 763, 867, 868, 921, 925, 934, 935, 944, 947, 956, 967, 982, 992, 994, 1004, 1038, 1039, 1055, 1059], "ζ = 1/2": [35, 58, 72, 79, 105, 105, 122, 130, 135, 140, 154, 156, 161, 167, 168, 172, 182, 186, 191, 191, 194, 200, 207, 210, 212, 227, 232, 238, 248, 253, 256, 267, 272, 283, 291, 292, 300, 300, 305, 315, 317, 324, 347, 352, 357, 380, 380, 386, 389, 405, 422, 442, 449, 460, 463, 472, 474, 486, 495, 495, 500, 506, 514, 516, 582, 582, 658, 662, 700, 742, 755, 760, 866, 868, 922, 926, 934, 935, 942, 947, 957, 966, 985, 991, 993, 1005, 1040, 1040, 1055, 1058]}}, "density_of_states": {"bin_width_cm-1": 100, "percent_of_modes": [4, 19, 19, 14, 12, 7, 2, 4, 2, 12, 6, 0]}, "mean_frequency_cm-1": 457, "mean_frequency_by_element_cm-1": {"Ca": 208, "Si": 590, "O": 496}, "debye_temperature_of_the_mean_frequency_K": 877, "widest_gap_cm-1": 96, "branch_groups": [{"branches": 64, "range_cm-1": [0, 534], "kinetic_energy_percent": {"O": 58, "Ca": 28, "Si": 14}}, {"branches": 2, "range_cm-1": [575, 590], "kinetic_energy_percent": {"O": 70, "Si": 29}}, {"branches": 2, "range_cm-1": [657, 670], "kinetic_energy_percent": {"O": 81, "Si": 19}}, {"branches": 4, "range_cm-1": [696, 770], "kinetic_energy_percent": {"O": 52, "Si": 48}}, {"branches": 2, "range_cm-1": [866, 868], "kinetic_energy_percent": {"O": 80, "Si": 20}}, {"branches": 16, "range_cm-1": [915, 1104], "kinetic_energy_percent": {"O": 65, "Si": 35}}], "zero_point_energy_meV_per_atom": 85.0, "vibrational_free_energy_meV_per_atom": {"50 K": 85, "100 K": 84, "200 K": 77, "298 K": 63, "600 K": -11, "1000 K": -163}, "vibrational_entropy_J_per_K_mol_atoms": {"50 K": 0.8, "100 K": 3.6, "200 K": 10.4, "298 K": 16.4, "600 K": 30.2, "1000 K": 41.9}, "isochoric_heat_capacity_J_per_K_mol_atoms": {"50 K": 2.0, "100 K": 6.6, "200 K": 13.1, "298 K": 16.9, "600 K": 22.0, "1000 K": 23.7}, "isochoric_specific_heat_at_298_K_J_per_g_K": 0.728, "mean_on_site_force_constant_N_per_m": {"Ca": 122, "Si": 755, "O": 311}, "rms_displacement_along_one_axis_at_298_K_Å": {"Ca": 0.088, "Si": 0.073, "O": 0.09}, "rms_displacement_along_one_axis_at_0_K_Å": {"Ca": 0.049, "Si": 0.042, "O": 0.057}, "rms_displacement_by_axis_at_298_K_Å": {"Ca": {"a": 0.092, "b": 0.09, "c": 0.084}, "Si": {"a": 0.075, "b": 0.074, "c": 0.071}, "O": {"a": 0.093, "b": 0.092, "c": 0.087}}}, "measured": ["Measured: Debye temperature 594 K (wollastonite, from elastic constants).", "Measured: heat capacity 85.24 J/(mol K), or 17.05 J/(K·mol of atoms) (β, wollastonite, triclinic, 298 K).", "Measured: heat capacity 86.19 J/(mol K), or 17.24 J/(K·mol of atoms) (wollastonite, 298 K).", "Measured: heat capacity 85.24 J/(mol K) (β, wollastonite, triclinic, 298 K).", "Measured: standard entropy 82 J/(mol K) (β, wollastonite, triclinic, 298 K).", "Measured: standard entropy 82 J/(mol K) (wollastonite, 298.15 K, calorimetry)."], "structure": {"cell": {"a": 6.654, "b": 6.696, "c": 9.274, "alpha": 69.76, "beta": 83.46, "gamma": 75.98}, "sites": [["Ca", "2i", 0.074, 0.4217, 0.3353], ["Ca", "2i", 0.2378, 0.2553, 0.0006], ["Ca", "2i", 0.4098, 0.768, 0.3525], ["Si", "2i", 0.0432, 0.0218, 0.6986], ["Si", "2i", 0.2704, 0.7737, 0.9844], ["Si", "2i", 0.3929, 0.6609, 0.7063], ["O", "2i", 0.0428, 0.7306, 0.4037], ["O", "2i", 0.1282, 0.6002, 0.0602], ["O", "2i", 0.1367, 0.0044, 0.8627], ["O", "2i", 0.1394, 0.1107, 0.2641], ["O", "2i", 0.2454, 0.9011, 0.6133], ["O", "2i", 0.2677, 0.471, 0.7432], ["O", "2i", 0.3858, 0.8434, 0.0947], ["O", "2i", 0.4124, 0.3836, 0.4058], ["O", "2i", 0.4537, 0.6899, 0.8648]], "relaxed_in": "r²SCAN", "starting_structure": "a measured one from the Crystallography Open Database"}, "ground_state": {"method": "r²SCAN", "program": "dft", "energy_above_hull_meV_per_atom": 14, "magnetic_order": "none"}, "notes_on_the_results": {"notes": ["The zone's boundary is listed only where a wave doubles the cell. The softest mode there has 41% of its kinetic energy on O, 34% on Ca and 25% on Si.", "The remaining notes are on the crystal's structure and ground state.", "The crystal lies 14 meV per atom above another structure of this formula, a measured one (COD 9005777) in space group P-1 too but with its atoms arranged differently."]}, "run_times": {"this_property": ["r²SCAN single point, 415 runs: from 6 s (30 atoms, 32 k-points) to 39 s (60 atoms, 16 k-points) on 16 vCPUs, summing to 1.9 h.", "r²SCAN DFPT permittivity and Born charges with their ground state (30 atoms, 32 k-points, further k-points of its own for the field's response): 17 s on 16 vCPUs (AMD EPYC).", "phonopy, phonon spectrum and thermal properties from given force constants (30 atoms): 45 s on 4 vCPUs (Intel Xeon).", "phonopy, phonon density of states from given force constants (30 atoms): 6 s on 4 vCPUs (AMD EPYC).", "phonopy, phonon dispersion from given force constants (30 atoms): 2 s on 4 vCPUs (AMD EPYC).", "Together these used 31 vCPU-hours."]}}